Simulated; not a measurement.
{"formula": "Pd8Cu2S", "space_group": "Immm", "property": "Bader charges", "method": {"name": "r²SCAN, with Bader's analysis of the density", "program": "our DFT code", "known_error": "In our tests on over 100 crystals, our DFT code's and VASP's mean charges of an element differed by 0.01 e in the median, and by about 0.3 e at most, in perchlorates, where our DFT code's match a calculation with all the electrons."}, "notes": ["Sites are numbered by element in the order of the structure's list, and are given only where an element's atoms differ by 0.05 e or more.", "A Bader charge is not an oxidation state: in a salt it's usually smaller, and in an alloy it also counts how the atoms share the space.", "Our own script averages the atoms' charges, and gives any maximum of the density on a bond between two like atoms of a non-metal or metalloid to those atoms.", "Electrons between the atoms, as in an electride, count as an atom's unless the density has a maximum there."], "values": {"mean_charges_e": {"Pd": -0.04, "Cu": 0.28, "S": -0.25}, "charges_of_unlike_sites_e": {"Pd1": 0.01, "Pd2": -0.13, "Pd3": -0.02}, "mean_basin_volumes_Å3": {"Pd": 15.6, "Cu": 11.4, "S": 12.8}}, "structure": {"cell": {"a": 4.447, "b": 5.528, "c": 13.061}, "sites": [["Pd", "4g", 0, 0.2558, 0], ["Pd", "4i", 0, 0, 0.1883], ["Pd", "8l", 0, 0.2422, 0.3642], ["Cu", "4j", 0.5, 0, 0.3147], ["S", "2b", 0, 0.5, 0.5]], "relaxed_in": "r²SCAN", "starting_structure": "a calculated one from the Alexandria database"}, "ground_state": {"method": "r²SCAN", "program": "our DFT code", "energy_above_hull_meV_per_atom": 64, "magnetic_order": "none"}, "run_times": {"this_property": ["Our DFT code, r²SCAN single point with Bader charges (11 atoms, 576 k-points): 75 s on 4 vCPUs (Intel Xeon)."]}}